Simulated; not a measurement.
{"formula": "Cs3CaCr2Br9", "space_group": "P-3m1", "property": "magnetic ground state among collinear orders", "method": {"name": "r²SCAN+U+rVV10 (U = 1 eV on Cr)", "program": "dft", "known_error": "On oxides and halides with a U in our tests, it told rightly whether a magnet has a net moment or is an antiferromagnet in 158 of 184, missed measured ordered moments by 0.3 μB on average, and gave an order to 10 of 11 that really have none. Its competing phases and elements may have used any of our builds. Put on one zero, their energies agreed within 0.13 meV per atom in nine of ten, but about one magnetic run in fifty ended in another state."}, "notes": ["The moments are spins alone, and a site's is that within a sphere whose radius is about 0.4 of its atom's shortest bond.", "A label such as Br1 counts that element's sites, in the structure's order.", "The polarisation is averaged over about 0.1 eV."], "caution": "Some of these results are doubtful; see the notes after them.", "structure": {"cell": {"a": 7.651, "c": 9.385}, "sites": [["Cs", "1a", 0, 0, 0], ["Cs", "2d", "1/3", "2/3", 0.3323], ["Ca", "1b", 0, 0, 0.5], ["Cr", "2d", "1/3", "2/3", 0.8434], ["Br", "3e", 0.5, 0, 0], ["Br", "6i", 0.1726, 0.8274, 0.6769]], "relaxed_in": "r²SCAN+U+rVV10 (U = 1 eV on Cr)", "starting_structure": "a calculated one from the Alexandria database"}, "values": {"magnetic_order": "ferromagnetic", "kind_of_order_is_decided_in_this_method": false, "net_moment_μB_per_formula_unit": 8.0, "magnetisation_T": 0.2, "site_moments_μB": {"Cr": 3.69, "Br1": -0.04}, "spin_polarisation_at_fermi_level_percent": 100, "whole_band_gap_of_the_insulating_spin_eV": 4.83, "list_of_orders": [{"order": "parallel spins", "energy_meV_per_magnetic_atom": 0}, {"order": "spins opposed in none of the Cr–Cr pairs at 5.31 Å and all at 7.81 Å", "energy_meV_per_magnetic_atom": 2.1}, {"order": "spins opposed in 1/6 of the Cr–Cr pairs at 5.31 Å and 1/3 at 7.81 Å", "energy_meV_per_magnetic_atom": 35}, {"order": "spins opposed in 1/3 of the Cr–Cr pairs at 5.31 Å and 2/3 at 7.81 Å", "energy_meV_per_magnetic_atom": 55}, {"order": "spins opposed in all of the Cr–Cr pairs at 5.31 Å and none at 7.81 Å", "energy_meV_per_magnetic_atom": 328}]}, "ground_state": {"method": "r²SCAN+U+rVV10", "program": "dft", "energy_above_hull_meV_per_atom": 29}, "notes_on_the_results": {"notes": ["By their coarse meshes of k-points, the list's energies can be several meV off.", "The magnetic order is undecided, since the lowest states are too close to rank with confidence. One of them has opposed spins and no net moment, and the values are for another. The pairs that Br bridges at over 140° are Cr–Br–Cr at 5.31 Å (180°).", "This is the lowest state found from nine collinear starts. The list's distances and energies, per Cr, are from rougher runs with fewer k-points, on the structure relaxed from parallel spins. With the full k-points, and relaxed only where that promised a gain, the best other state lies 2.3 meV per Cr higher. The list leaves out further states, from +56 up.", "The Cr ions lie on a symmetry axis and, by a rough count from the net moment, may have their d level partly filled, and no run started from a Jahn–Teller distortion that alternates from ion to ion. So r²SCAN+U+rVV10 could have missed a gap that needs such a distortion, or an order of the orbitals or charges.", "The electrons with a U may settle in several states, and this is the lowest that a search found in this cell.", "It is a half-metal, with its gap in the minority spin.", "The crystal comes out as a metal with its U, which suits insulators: a U favours moments, and an order of charges or orbitals that would open a gap can be missed."]}}